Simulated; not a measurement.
{"formula": "FeS2", "space_group": "Pa-3", "property": "the thermal expansion, the Grüneisen parameter, and the volume and bulk modulus when warm", "method": {"name": "quasi-harmonic phonons, starting from the crystal as relaxed in r²SCAN", "program": "The DFT code; the learned potential PET-OMAD; the learned potential PET-MAD; the learned potential PET-OMat", "settings": {"functional": "PBEsol", "axes": false}, "run_in": "PBEsol", "by_quantity": ["bulk modulus: PBEsol, Reuss's bound at 300 K, on the crystal relaxed again in that", "Grüneisen parameter, linear thermal expansion: PBEsol, quasi-harmonic to first order, at 300 K, on the crystal relaxed again in that", "heat capacity: PBEsol, quasi-harmonic to first order, at constant pressure, with the electrons' part, if any, at 300 K, on the crystal relaxed again in that", "mean linear thermal expansion: PBEsol, quasi-harmonic to first order, on the crystal relaxed again in that"], "in_general": "Phonons at a few wavevectors are calculated with the crystal pulled and pushed, after relaxing it in the chosen functional. Grüneisen's relation gives the expansion, at the volume of 0 K. Further anharmonicity and magnetic disorder are left out. For 50 simple crystals at 300 K, PBEsol and r²SCAN were typically 5–10% off measurement, and one time in ten a quarter off (Adachi, 2009; Corruccini and Gniewek, 1961; others). The DFT code gives the forces and stresses. Our own scripts take the compliance and the phonons by finite differences, and sum over the modes. Learned potentials, on structures that they relaxed, usually guide the choice of wavevectors and swelling.", "caveats": ["Learned potentials only chose its wavevectors and screened its stability.", "This first-order formula was chosen here over the full quasi-harmonic one because it matched measured expansions better, and this crystal may have been among those compared."]}, "structure": {"cell": {"a": 5.403}, "sites": [["Fe", "4a", 0, 0, 0], ["S", "8c", 0.385, 0.385, 0.385]], "relaxed_in": "r²SCAN", "starting_structure": "a measured one from the Crystallography Open Database"}, "values": {"mean_linear_thermal_expansion_at_300_K_by_PBEsol_in_10⁻⁶/K": 7.3, "mean_linear_thermal_expansion_from_300_to_1000_K_by_PBEsol_in_10⁻⁶/K": 8.5, "mean_Grüneisen_parameter_at_300_K_by_PBEsol": 1.48, "thermal_pressure_coefficient_at_300_K_by_PBEsol_in_MPa/K": 3.92, "Reuss_bulk_modulus_at_300_K_by_PBEsol_in_GPa": "176.0 (and 183.2 at 0 K without vibrations)", "heat_capacity_at_constant_pressure_at_300_K_by_PBEsol_in_J/(K·mol_of_atoms)": 20.4, "volume_at_300_K_with_vibrations_by_PBEsol_in_Å³_per_atom": "12.7 (and 12.57 without them)", "mean_linear_thermal_expansion_at_300_K_in_the_full_quasi-harmonic_approximation_by_PBEsol_in_10⁻⁶/K": 7.6, "share_of_the_positive_part_of_the_expansion_at_300_K_that_modes_with_a_negative_Grüneisen_parameter_cancel_by_PBEsol_in_%": 0}, "notes_on_the_results": {"notes": ["Thermal expansion, quasi-harmonic to first order, in the DFT code with PBEsol, after relaxing the crystal again in that method, to 12.57 Å³ per atom. The calculation is without spin, as the crystal had no moments in r²SCAN. The phonons are frozen waves at one special wavevector, in a supercell of 24 atoms, with the crystal pulled and pushed by up to 0.8%. The wavevectors were chosen by the learned potentials PET-OMAD and PET-MAD, which give 8.4 and 7.1 × 10⁻⁶/K for the mean coefficient, on structures that the potentials relaxed and DFT didn't. In our tests such a set typically missed a denser one's mean coefficient by 1%, and one time in ten by 4%.", "At 300 K the mean linear coefficient is 7.3 × 10⁻⁶/K. The mean coefficient is 2.0 at 100 K, 5.7 at 200 K, 8.1 at 400 K, 8.4 at 500 K, 8.8 at 700 K, 8.9 at 1000 K and 9.0 at 1300 K, and averages 8.5 from 300 to 1000 K. The modes and the stiffness are kept as at 0 K, so a real crystal's coefficient usually rises further when hot.", "At 300 K the coefficient is the mean Grüneisen parameter, 1.48, times the heat capacity, 2.65 J/(K cm³), over three times the bulk modulus, 178.4 GPa by Reuss's bound, all at the volume that zero-point motion gives at 0 K. The first two multiply to the thermal pressure coefficient, by which the pressure rises at fixed volume: 3.92 MPa/K. The full quasi-harmonic approximation, which lets the crystal soften as it swells and here, as a simplification, takes each frequency as a straight line in the strain, gives 7.6 × 10⁻⁶/K, which is no surer.", "The lowest third of the modes, at 228 cm⁻¹ on average and with 60% of their kinetic energy on Fe, have a Grüneisen parameter of 1.30, and add 2.4 × 10⁻⁶/K to the mean coefficient. For the middle third (344 cm⁻¹, 82% on S) those are 1.62 and 2.6, and for the highest (416 cm⁻¹, 78% on S) 1.56 and 2.3. In our test, a finer set of wavevectors typically moved such a parameter by under 0.1, but by up to 0.4, and a frequency by up to 6%. No mode at these wavevectors has a negative Grüneisen parameter.", "Zero-point motion changes the static crystal's volume by +0.66%, and warming to 300 K by a further +0.34%, which makes 12.70 Å³ per atom. That takes the bulk modulus from the static crystal's 183.2 GPa to 176.0. The heat capacity at 300 K is 20.2 J/(K·mol of atoms) at constant volume, and 20.4 at constant pressure.", "The calculated modes' frequencies follow, in cm⁻¹ at the volume of 0 K, with each one's Grüneisen parameter under an even pressure in brackets. At X: 2 × 143 (1.09), 2 × 147 (1.06), 2 × 249 (1.80), 2 × 268 (1.52), 2 × 273 (1.32), 2 × 289 (1.02), 2 × 310 (1.30), 2 × 316 (0.96), 2 × 345 (2.13), 2 × 355 (1.99), 2 × 368 (1.69), 2 × 368 (1.70), 2 × 392 (1.57), 2 × 393 (1.97), 2 × 414 (1.47), 2 × 416 (1.45), 2 × 440 (1.52), 2 × 441 (1.34).", "In DFT the crystal is stable at the wavevectors that were calculated, near the volume that zero-point motion gives it, and hasn't been tested elsewhere. The electrons are smeared by 0.25 eV, which can hide an instability that comes from states near the Fermi level. The crystal is stable throughout the zone in the learned potentials PET-OMAD, PET-MAD and PET-OMat, on structures that the potentials relaxed and DFT didn't. Left out are defects, melting and other changes of phase, and any anharmonicity beyond the modes' shift with strain."], "on_the_method": {"caveats": ["The wavevectors were chosen by the learned potentials PET-OMAD and PET-MAD, which give 8.4 and 7.1 × 10⁻⁶/K for the mean coefficient, on structures that the potentials relaxed and DFT didn't. In our tests such a set typically missed a denser one's mean coefficient by 1%, and one time in ten by 4%.", "For the middle third (344 cm⁻¹, 82% on S) those are 1.62 and 2.6, and for the highest (416 cm⁻¹, 78% on S) 1.56 and 2.3. In our test, a finer set of wavevectors typically moved such a parameter by under 0.1, but by up to 0.4, and a frequency by up to 6%."]}}, "run_times": {"this_calculation": ["PBEsol single point, 11 runs (12 atoms): from 1 s (54 k-points) to 11 s (432 k-points) on 4 vCPUs (Intel Xeon), summing to 79 s.", "PBEsol single point, 10 runs (24 atoms, 100 k-points): 13 to 46 s each on 16 vCPUs (Intel Xeon), summing to 3.9 min.", "PBEsol relaxation (12 atoms, 108 k-points, 6 steps): 23 s on 4 vCPUs (Intel Xeon).", "The learned potential PET-OMAD, relaxation, and quasi-harmonic phonons in supercells (12-atom unit cell): 99 s on 4 vCPUs (AMD EPYC).", "The learned potential PET-MAD, relaxation, and quasi-harmonic phonons in supercells (12-atom unit cell): 1.8 min on 4 vCPUs (AMD EPYC).", "The learned potential PET-OMat, relaxation, and quasi-harmonic phonons in supercells (12-atom unit cell): 1.7 min on 4 vCPUs (AMD EPYC).", "Together these used 90 vCPU-minutes."]}}